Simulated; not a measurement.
{"material": "amorphous W₆₈Ti₁₇Al₁₅", "nominal_atomic_percent": {"Al": 15.0, "Ti": 17.0, "W": 68.0}, "how_its_cells_were_made": "The learned potential PET-MAD-S 1.6 cooled 6 melts of about 100 atoms (starting temperature 3000 to 3300 K) at 33 to 110 K/ps, with its pressure corrected to DFT's, to 45% of their starting temperature, and then to 300 K in a few ps. VASP, in r²SCAN at one k-point, without spin, then relaxed each glass's atoms and volume at 0 K. So fast a quench leaves more disorder than a real glass has, and the composition may really crystallise or unmix.", "cell": "Number 2 of 6. One cell's values scatter about the glass's.", "atoms_in_the_cell": {"Al": 16, "Ti": 17, "W": 70}, "structure": {"method": "A learned potential's quench, relaxed in r²SCAN by VASP.", "cubic_cell_side_angstrom": 11.871, "positions_angstrom": {"Al": [[10.35, 0.08, 6.52], [0.36, 9.01, 5.13], [4.05, 3.54, 7.41], [6.88, 4.36, 6.68], [8.98, 10.95, 8.4], [5.22, 1.27, 3.97], [5.84, 7.31, 11.84], [6.13, 2.62, 8.85], [2.9, 7.9, 6.58], [10.69, 3.26, 8.95], [9.41, 10.88, 11.2], [1.43, 0.58, 7.79], [10.72, 9.49, 1.19], [0.19, 5.0, 7.1], [3.83, 6.64, 4.12], [6.52, 11.86, 8.31]], "Ti": [[11.17, 0.52, 9.34], [1.58, 3.06, 8.41], [10.36, 4.59, 11.44], [7.86, 11.78, 5.8], [6.41, 7.9, 2.65], [9.6, 9.05, 6.31], [8.79, 4.84, 3.87], [11.71, 2.39, 6.52], [7.97, 5.65, 1.35], [8.21, 4.19, 9.09], [2.64, 5.74, 8.08], [6.19, 3.17, 2.07], [7.54, 0.69, 0.68], [7.59, 6.83, 7.96], [3.52, 7.97, 1.66], [1.97, 5.1, 2.91], [0.72, 11.63, 5.27]], "W": [[10.68, 7.08, 0.04], [2.62, 10.51, 6.57], [3.42, 3.83, 10.01], [4.47, 10.1, 8.28], [1.27, 6.5, 5.03], [4.57, 0.85, 1.43], [4.75, 3.77, 4.82], [10.29, 1.74, 11.61], [3.43, 6.41, 10.87], [7.98, 3.33, 11.61], [5.8, 1.74, 6.46], [0.03, 10.16, 7.83], [0.2, 7.63, 7.46], [11.5, 9.14, 10.21], [1.61, 1.14, 1.36], [6.85, 9.58, 9.93], [10.41, 0.32, 1.98], [5.1, 11.18, 5.85], [0.87, 10.42, 2.59], [5.73, 4.73, 11.52], [0.72, 3.02, 10.98], [6.3, 5.6, 4.01], [4.06, 9.0, 10.83], [0.71, 5.95, 9.92], [8.02, 6.27, 10.63], [1.26, 5.68, 0.53], [3.99, 1.0, 8.46], [10.17, 6.13, 8.65], [1.41, 8.51, 0.12], [0.35, 11.31, 11.72], [7.93, 7.1, 5.33], [5.45, 2.12, 11.21], [4.89, 7.63, 8.64], [5.29, 8.44, 5.56], [7.54, 9.64, 4.52], [2.16, 4.07, 5.54], [8.25, 10.24, 2.02], [9.92, 1.77, 4.48], [9.53, 4.33, 6.52], [7.04, 9.42, 7.26], [2.64, 1.2, 10.84], [5.93, 9.87, 0.7], [7.43, 2.76, 4.65], [5.52, 5.24, 8.97], [10.2, 10.61, 3.94], [11.43, 4.19, 4.49], [8.26, 1.21, 9.99], [4.81, 5.96, 6.47], [5.34, 10.5, 3.14], [4.98, 11.52, 10.67], [0.63, 1.83, 3.85], [8.32, 8.37, 0.26], [0.19, 3.28, 1.64], [3.09, 2.61, 3.08], [3.25, 3.45, 0.69], [3.04, 10.69, 0.88], [2.98, 9.28, 4.16], [7.65, 0.53, 3.26], [4.7, 5.5, 1.87], [9.41, 7.8, 3.01], [10.89, 5.54, 2.31], [9.23, 8.43, 9.26], [2.15, 10.78, 9.76], [2.14, 8.27, 9.11], [9.24, 2.96, 2.04], [0.33, 7.79, 2.65], [2.94, 11.82, 3.65], [10.58, 6.62, 5.31], [2.99, 1.56, 5.83], [8.52, 1.95, 7.42]]}}, "density": {"method": "The volume that VASP's r²SCAN gave after the learned potential's quench.", "known_error": "Against 31 measured amorphous metals it was 3% high on average, and its root-mean-square error in a change was 9%.", "g_per_cm3": 14.0}, "resistivity": {"method": "Calculated by the Kubo–Greenwood formula, in r²SCAN without spin, by our plane-wave PAW DFT code, at 500 eV on a shifted 3×3×3 mesh. The formula's delta function is broadened to a half-width of 0.1 eV at 1/e of its height. The conductivity is averaged over the axes. The structure is VASP's relaxed one, with no thermal motion, so the temperature enters only by the Fermi function. Spin–orbit coupling, localisation beyond the cell, and a real sample's impurities, voids and surfaces are left out.", "known_error": "It narrowly missed our bar on 93 measured amorphous metals with under 40% of Mn, Fe and Co. It was about 10% low on average, and the root-mean-square error of the logarithm was 26% (32% among films), against 53% for one constant. By a split made afterwards, the 71 that are based on transition metals give 21% against 28%, with 83% of clearly different pairs in the right order, where our bar is 85%. All ten that measure over 300 µΩ cm came out at 0.4 to 0.7 of that. Only one of the 93 held nitrogen, and none was a boride or phosphide of an early transition metal.", "cautions": ["Some of these results are doubtful; see the notes after them."], "at_300_k_microohm_cm": 160.0, "at_other_broadenings_microohm_cm": {"0.05 eV": 166.0, "0.2 eV": 156.0, "0.4 eV": 151.0}, "notes_on_the_results": {"cautions": ["In this cell, the program found no broadening at which the conductivity is level at 300 K.", "Among the checked alloys that were calculated at 100 to 200 µΩ cm, one constant did as well as this method (22%), so a small difference from another such alloy may not be real."]}}, "density_of_states": {"method": "Our sums over the same levels, in r²SCAN without spin, by our plane-wave PAW DFT code, each broadened by exp(−x²/s²) with s = 0.15 eV, and counting both spins.", "known_error": "It wasn't checked against measurements. A measured Sommerfeld coefficient is larger than the bare one, by the electrons' coupling to vibrations and spins.", "at_the_fermi_level_per_ev_and_atom": 0.7}, "run_times": ["r²SCAN ground state and Kubo–Greenwood sums in our DFT code (103 atoms): 339 s on 16 vCPUs (AMD EPYC)."]}